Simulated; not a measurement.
{"material": "amorphous Si₄₀N₃₅H₂₅ at 2.355 g/cm³", "nominal_atomic_percent": {"H": 25.0, "N": 35.0, "Si": 40.0}, "how_its_cells_were_made": "Learned potentials (NEPs) cooled 6 melts of about 120 atoms (starting temperature 3500 to 4000 K) at 7.7 to 33 K/ps, at the stated density. Of several coolings of each, the amorphous one of lowest energy was annealed by the learned potential PET-MAD. The amorphous ones were 1 from NEP89 and 5 from the NEP fitted to PBEsol. VASP, in r²SCAN+rVV10 without spin, then relaxed each glass's atoms at 0 K. Springs hindered gas molecules from forming while it was hot. The density is an input. So fast a quench leaves far more dangling bonds than a real film has, and the composition may really crystallise or unmix.", "cell": "Number 4 of 6. One cell's values scatter about the glass's.", "atoms_in_the_cell": {"H": 30, "N": 42, "Si": 48}, "structure": {"method": "A learned potential's quench, last relaxed in r²SCAN+rVV10 by our DFT code.", "cubic_cell_side_angstrom": 11.151, "positions_angstrom": {"H": [[9.49, 7.49, 3.51], [8.04, 10.09, 3.18], [8.94, 4.96, 0.09], [0.64, 4.96, 7.8], [3.8, 4.28, 9.14], [10.53, 1.17, 4.61], [0.41, 5.51, 10.07], [0.16, 6.63, 8.42], [4.77, 4.3, 7.14], [10.56, 9.84, 3.71], [1.0, 1.97, 8.59], [7.68, 9.87, 0.09], [2.12, 8.94, 10.53], [2.3, 3.22, 7.55], [10.23, 3.46, 8.59], [1.99, 7.65, 7.97], [3.24, 10.42, 10.12], [4.28, 2.41, 10.78], [9.25, 10.81, 5.11], [3.41, 0.96, 7.91], [5.81, 2.5, 6.46], [5.56, 2.67, 8.87], [10.81, 2.52, 10.42], [7.27, 8.27, 4.71], [9.47, 11.12, 0.84], [7.98, 5.98, 1.41], [3.02, 4.77, 4.34], [7.56, 1.02, 10.5], [9.58, 2.79, 0.79], [7.09, 4.05, 0.29]], "N": [[1.87, 2.68, 3.48], [10.15, 3.35, 3.25], [5.89, 5.0, 2.47], [1.62, 9.38, 6.03], [5.24, 5.85, 5.12], [1.16, 5.18, 2.84], [5.43, 11.07, 3.1], [6.47, 8.64, 7.71], [7.25, 6.74, 9.85], [0.51, 9.66, 1.36], [6.98, 5.86, 7.11], [0.35, 1.2, 1.72], [5.78, 2.37, 1.83], [5.91, 0.28, 7.79], [3.26, 1.11, 1.72], [9.08, 7.59, 7.92], [6.71, 10.39, 5.41], [4.53, 6.6, 8.24], [5.05, 8.44, 10.12], [4.78, 5.86, 11.09], [7.4, 4.09, 4.69], [9.42, 4.8, 6.67], [8.01, 2.48, 7.92], [7.82, 1.42, 3.65], [3.65, 6.66, 2.6], [3.96, 10.95, 5.58], [1.47, 1.12, 6.09], [0.07, 6.89, 5.98], [1.25, 8.03, 3.56], [0.74, 3.97, 5.56], [3.8, 9.49, 7.87], [6.06, 7.64, 1.46], [3.42, 3.93, 1.57], [3.77, 9.37, 1.39], [8.59, 10.78, 7.54], [2.82, 6.87, 5.52], [1.81, 10.85, 3.63], [0.24, 0.03, 10.19], [4.76, 8.56, 3.97], [5.31, 11.04, 0.3], [10.9, 8.49, 10.06], [1.39, 7.04, 0.87]], "Si": [[0.72, 9.58, 3.07], [11.13, 5.21, 6.51], [9.79, 7.92, 6.31], [0.59, 3.87, 3.87], [2.1, 9.11, 7.73], [1.75, 6.76, 2.54], [8.65, 5.62, 9.96], [0.95, 8.51, 0.17], [4.29, 11.07, 7.32], [8.9, 4.0, 8.16], [10.86, 0.93, 6.03], [4.35, 10.95, 1.78], [3.4, 3.34, 4.39], [7.43, 7.25, 8.13], [9.26, 1.26, 7.75], [2.22, 10.87, 5.32], [4.19, 2.44, 1.1], [10.19, 10.08, 7.06], [4.1, 7.01, 4.53], [7.01, 10.25, 7.15], [4.38, 5.36, 1.56], [6.32, 2.01, 7.77], [8.38, 3.1, 3.52], [8.0, 10.97, 4.38], [8.36, 7.31, 4.49], [10.97, 1.51, 9.36], [0.27, 9.85, 9.04], [7.04, 0.03, 0.35], [1.65, 5.73, 10.84], [5.71, 4.44, 4.22], [1.82, 1.16, 2.67], [4.9, 8.32, 8.41], [10.2, 7.17, 9.19], [8.06, 5.38, 5.76], [10.95, 11.08, 0.7], [5.19, 10.2, 4.58], [1.45, 7.76, 5.31], [4.61, 8.2, 2.28], [6.89, 3.69, 1.71], [7.07, 6.56, 2.45], [6.66, 0.98, 2.42], [1.63, 4.18, 1.44], [2.0, 2.81, 6.16], [5.93, 7.18, 10.91], [5.26, 5.67, 6.91], [3.77, 5.68, 9.63], [4.31, 9.76, 10.87], [10.77, 2.77, 1.66]]}}, "density": {"method": "It's an input.", "g_per_cm3": 2.35}, "pressure": {"method": "The static pressure at that density, in r²SCAN+rVV10 by our DFT code.", "known_error": "It was within 1.5 GPa of VASP's in 19 films. It depends on the quench, and isn't a prediction of a deposited film's stress.", "gpa": -1.6}, "thermal_conductivity": {"method": "Calculated by the harmonic theory of Allen and Feldman, in r²SCAN+rVV10 without spin, by our plane-wave PAW DFT code. That relaxed the cell's atoms again at its volume, to 0.003 eV/Å, and found its force constants by perturbation theory, at 500 eV and the k-point (¼, ¼, ¼). They were interpolated to 4×4×4 wavevectors, with the long-ranged forces of the Born charges. A mode's diffusivity sums its couplings to the others by the heat flux, and we gave that sum's delta function a Gaussian's standard deviation of 1.7 meV, which is four spacings of the lower half of the modes. The modes have Bose–Einstein statistics, and the structure is frozen at every temperature. Anharmonicity, the long free paths of sound waves, any electrons' heat and a film's interfaces are left out.", "known_error": "It failed its check, and can read far too low. For 17 films of silicon nitride, silicon and carbon at room temperature, it gave a median 0.7 of the measured value, and 0.4 to 1.0 for eight in ten. It told them apart no better than one constant does. Hydrogenated silicon came out at a third of the measured value, and a bulk diamond-like carbon at under a tenth. Three carbon films read 0.8 to 1.5 at room temperature, and 0.4 to 0.9 at 100 K.", "cautions": ["Some of these results are doubtful; see the notes after them."], "at_300_k_w_per_m_k": 0.866, "along_x_y_and_z_at_300_k_w_per_m_k": [0.801, 0.963, 0.834], "by_temperature_w_per_m_k": {"100 K": 0.365, "150 K": 0.55, "200 K": 0.686, "250 K": 0.788, "300 K": 0.866, "400 K": 0.973, "500 K": 1.04, "600 K": 1.08}, "notes_on_the_results": {"cautions": ["In this cell, halving or doubling the Gaussian changes the value at 100 K by 14%."]}}, "dielectric_response": {"method": "Perturbation theory in r²SCAN+rVV10 by our DFT code, on a shifted 2×2×2 mesh, with the ions' part from the harmonic modes at Γ. One soft mode can dominate that part in a cell.", "known_error": "These weren't checked against measurements, and defect levels in a quenched cell's gap can inflate them. In 16 cells the electronic constant was a median 7% above that of a method in VASP, and the static one 11%.", "electronic_dielectric_constant": 4.65, "static_dielectric_constant": 7.82, "mean_born_charges_e": {"H": -0.47, "N": -2.57, "Si": 2.54}}, "run_times": ["r²SCAN+rVV10 relaxation, perturbation theory with a field and Allen–Feldman sums in our DFT code (120 atoms): 878 s on 16 vCPUs (AMD EPYC)."]}